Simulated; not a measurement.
{"material": "amorphous Nb₀.₉Hf₀.₁O₂.₁N₀.₂₃ on InAs", "family": "amorphous insulators on silicon, germanium and other cubic channels", "design": {"channel": "InAs", "host": "Nb", "guest": "Hf", "share": 0.1, "nitrogen": 0.1}, "what": "one periodic stack of amorphous Nb₀.₉Hf₀.₁O₂.₁N₀.₂₃ and InAs(001), with two interfaces", "formula": "Hf5In48Nb42As40N12O109", "method": "A stack is periodic, with two abrupt interfaces on InAs(001), and has no native oxide, interlayer, hydrogen or fixed charge. Both of the channel's faces end in In. The insulator has just enough extra anions to take the electrons of the faces' cut bonds. The insulator was melted and quenched between the faces by the learned potential PET-MAD, with every mass set to 25 u, under restraints that keep the channel whole, its back bonds free of anions, the anions apart and the film unpolarised. Then r²SCAN relaxed it for up to about eight steps at one k-point, with the channel's inner planes held, and lined up the two sides by the potentials at their atoms. The insulator's edges are medians over 6 cells of the glass alone, which PET-MAD quenched and r²SCAN relaxed. They are from PBE0 with 1/ε∞ of exact exchange, in one snapshot of PET-MAD's zero-point and 300 K vibrations. The channel's edges are HSE06's at r²SCAN's lattice, with the valence edge raised as spin–orbit coupling raises r²SCAN's. The code is our DFT code, but for the channel's lattice and spin–orbit shift and the glass's ε∞, which are VASP's.", "check_against_measurements": {"summary": "This method failed its check, against internal photoemission from one group on 12 channels and photoemission from seven groups on silicon. Between channels, a change in the insulator's conduction edge over the channel's valence edge was 0.68 eV off (root mean square), where 0.5 was allowed and predicting no change gives 0.70. A change of insulator was 0.69 eV off for electrons, against 0.64, and 0.87 for holes, against 0.92. Without silica, both were about twice as far off as predicting no change. Against internal photoemission, the conduction edges of insulators other than silica lay 0.5 eV too low on silicon, on average, and 0.5 eV too high on germanium. Barriers for holes were 0.7 eV too high on average, and Al₂O₃'s and HfO₂'s on silicon 0.9 to 2.3 eV too high. Nine of the alloy channels weren't compared, SiGe among them. The channel's gap, which the barrier for electrons subtracts, is unchecked, as are the density, the permittivity and the bonds.", "properties": {}}, "caveats": ["The potential feels no long-range field, and it sets where the ions near the interface end up, and so the interface's dipole. Melting eight pairs again in r²SCAN moved their mean barriers by up to 0.7 eV, and the standard errors leave that out.", "A stack has a gap if r²SCAN gives it over 0.3 eV at its one k-point. The others are averaged in, and the mean is unsound if they are the majority.", "By our own rule, a cell is partly crystallised if its cations' strongest Bragg peak is over half a perfect crystal's. Glassy ones have 0.15 to 0.4 of it, and some lie between.", "The hybrid's gaps of these glasses can miss those of real films by about 2 eV either way. Silica's is 9.9 eV against a measured 8.9 (Afanas'ev and Stesmans, 2000)."], "this_stack": {"electron_barrier_ev": 1.73, "hole_barrier_ev": 2.511, "r2scan_gap_at_one_k_point_ev": 1.099}, "mean_of_all_stacks": {"electron_barrier_ev": 1.987, "hole_barrier_ev": 2.255, "percent_with_a_gap": 90.0}, "partly_crystallised": false, "strongest_bragg_peak_of_the_cations": 0.166, "mean_atom_of_the_channel_faces": {"bonds_to_insulator_anions": 2.562, "bonds_to_insulator_cations": 0.062, "bonds_along_the_face": 0.0, "share_with_under_four_bonds": 0.0}, "largest_force_left_ev_angstrom": 0.414, "quench_ps": 13.8, "structure_from_learned_potential": {"lattice_angstrom": [[12.219, 0.0, 0.0], [0.0, 12.219, 0.0], [0.0, 0.0, 39.76]], "sites_fractional": [["In", 0.0117, 0.0031, 0.3714], ["In", 0.2858, 0.2862, 0.3908], ["In", 0.9813, 0.481, 0.3795], ["In", 0.262, 0.7888, 0.394], ["In", 0.4929, 0.985, 0.3901], ["In", 0.7155, 0.2184, 0.3821], ["In", 0.4928, 0.5088, 0.3847], ["In", 0.6975, 0.754, 0.3908], ["As", 0.136, 0.3751, 0.3475], ["As", 0.3799, 0.1336, 0.3509], ["As", 0.1374, 0.866, 0.3421], ["As", 0.3627, 0.6362, 0.3492], ["As", 0.6211, 0.3785, 0.3478], ["As", 0.8643, 0.1251, 0.3435], ["As", 0.6149, 0.8796, 0.3431], ["As", 0.8599, 0.6316, 0.3493], ["In", 0.0035, 0.254, 0.3079], ["In", 0.2571, 0.0086, 0.3089], ["In", 0.9956, 0.7439, 0.3082], ["In", 0.2529, 0.5051, 0.308], ["In", 0.4968, 0.2506, 0.3084], ["In", 0.7469, 0.995, 0.3053], ["In", 0.4929, 0.7442, 0.3073], ["In", 0.7522, 0.5011, 0.3081], ["As", 0.125, 0.125, 0.2689], ["As", 0.375, 0.375, 0.2689], ["As", 0.125, 0.625, 0.2689], ["As", 0.375, 0.875, 0.2689], ["As", 0.625, 0.125, 0.2689], ["As", 0.875, 0.375, 0.2689], ["As", 0.625, 0.625, 0.2689], ["As", 0.875, 0.875, 0.2689], ["In", 0.0, 0.0, 0.2305], ["In", 0.25, 0.25, 0.2305], ["In", 0.0, 0.5, 0.2305], ["In", 0.25, 0.75, 0.2305], ["In", 0.5, 0.0, 0.2305], ["In", 0.75, 0.25, 0.2305], ["In", 0.5, 0.5, 0.2305], ["In", 0.75, 0.75, 0.2305], ["As", 0.125, 0.375, 0.1921], ["As", 0.375, 0.125, 0.1921], ["As", 0.125, 0.875, 0.1921], ["As", 0.375, 0.625, 0.1921], ["As", 0.625, 0.375, 0.1921], ["As", 0.875, 0.125, 0.1921], ["As", 0.625, 0.875, 0.1921], ["As", 0.875, 0.625, 0.1921], ["In", 0.0, 0.25, 0.1537], ["In", 0.25, 0.0, 0.1537], ["In", 0.0, 0.75, 0.1537], ["In", 0.25, 0.5, 0.1537], ["In", 0.5, 0.25, 0.1537], ["In", 0.75, 0.0, 0.1537], ["In", 0.5, 0.75, 0.1537], ["In", 0.75, 0.5, 0.1537], ["As", 0.125, 0.125, 0.1152], ["As", 0.375, 0.375, 0.1152], ["As", 0.125, 0.625, 0.1152], ["As", 0.375, 0.875, 0.1152], ["As", 0.625, 0.125, 0.1152], ["As", 0.875, 0.375, 0.1152], ["As", 0.625, 0.625, 0.1152], ["As", 0.875, 0.875, 0.1152], ["In", 0.9912, 0.0067, 0.0764], ["In", 0.2459, 0.2565, 0.0775], ["In", 0.0019, 0.4981, 0.077], ["In", 0.2386, 0.7625, 0.0782], ["In", 0.502, 0.9986, 0.0781], ["In", 0.7556, 0.248, 0.0764], ["In", 0.5014, 0.501, 0.0779], ["In", 0.7477, 0.7518, 0.0768], ["As", 0.1359, 0.3877, 0.0353], ["As", 0.3817, 0.1334, 0.0427], ["As", 0.132, 0.9019, 0.0399], ["As", 0.3737, 0.6356, 0.0448], ["As", 0.6384, 0.3861, 0.0407], ["As", 0.8742, 0.1296, 0.0316], ["As", 0.6291, 0.8844, 0.0362], ["As", 0.8684, 0.6183, 0.0398], ["In", 0.0493, 0.2253, 0.0013], ["In", 0.2787, 0.0447, 0.9932], ["In", 0.0128, 0.7448, 0.0145], ["In", 0.2633, 0.5281, 0.9986], ["In", 0.5185, 0.2523, 0.0073], ["In", 0.7249, 0.0157, 0.9906], ["In", 0.468, 0.7824, 0.0063], ["In", 0.7721, 0.4806, 0.9956], ["O", 0.6759, 0.7246, 0.4686], ["O", 0.9437, 0.8607, 0.8967], ["Nb", 0.566, 0.834, 0.9151], ["Nb", 0.5768, 0.1991, 0.4556], ["O", 0.1031, 0.7418, 0.4182], ["O", 0.5952, 0.049, 0.4789], ["O", 0.725, 0.3415, 0.9656], ["O", 0.7384, 0.9673, 0.5255], ["O", 0.435, 0.5416, 0.9761], ["O", 0.2546, 0.4681, 0.4663], ["Nb", 0.6702, 0.1232, 0.7199], ["O", 0.3044, 0.0695, 0.5452], ["Nb", 0.5427, 0.5934, 0.946], ["O", 0.7653, 0.0607, 0.695], ["Nb", 0.7717, 0.6055, 0.4634], ["O", 0.9901, 0.3926, 0.9016], ["Nb", 0.6815, 0.28, 0.6013], ["Nb", 0.6296, 0.8942, 0.4674], ["O", 0.719, 0.1668, 0.5668], ["O", 0.468, 0.5565, 0.4696], ["O", 0.8909, 0.3379, 0.3955], ["O", 0.6139, 0.402, 0.628], ["O", 0.5828, 0.3567, 0.4608], ["O", 0.5788, 0.5914, 0.8497], ["O", 0.168, 0.1623, 0.9711], ["O", 0.2158, 0.1227, 0.4795], ["N", 0.8276, 0.5256, 0.6159], ["O", 0.0315, 0.0722, 0.9185], ["Nb", 0.8604, 0.4867, 0.5732], ["O", 0.2494, 0.4709, 0.9479], ["O", 0.0903, 0.2015, 0.5314], ["Nb", 0.3722, 0.2768, 0.8499], ["O", 0.706, 0.5847, 0.7421], ["O", 0.7498, 0.23, 0.4364], ["O", 0.2562, 0.7543, 0.9272], ["N", 0.6486, 0.6482, 0.6504], ["Nb", 0.9857, 0.9398, 0.936], ["Nb", 0.4942, 0.692, 0.4517], ["O", 0.423, 0.714, 0.5666], ["O", 0.6216, 0.1469, 0.6269], ["O", 0.4141, 0.6954, 0.64], ["O", 0.3985, 0.3981, 0.4148], ["O", 0.4309, 0.2191, 0.4577], ["O", 0.8593, 0.9735, 0.9587], ["Nb", 0.1435, 0.5596, 0.5591], ["O", 0.7851, 0.4775, 0.4371], ["O", 0.3767, 0.3349, 0.8956], ["Nb", 0.1073, 0.3405, 0.8701], ["O", 0.5099, 0.5923, 0.7817], ["O", 0.9213, 0.4815, 0.9696], ["O", 0.631, 0.4065, 0.7725], ["O", 0.5944, 0.9437, 0.9495], ["N", 0.9906, 0.2641, 0.4615], ["O", 0.2166, 0.6311, 0.5952], ["N", 0.473, 0.3873, 0.832], ["O", 0.5828, 0.1362, 0.4104], ["Nb", 0.6547, 0.0907, 0.5323], ["O", 0.227, 0.7061, 0.8652], ["O", 0.9142, 0.3353, 0.556], ["O", 0.6368, 0.2267, 0.5059], ["Hf", 0.2071, 0.1, 0.9189], ["O", 0.7286, 0.4349, 0.8951], ["Nb", 0.5421, 0.7472, 0.6627], ["Nb", 0.3945, 0.3785, 0.5549], ["O", 0.1991, 0.9473, 0.8928], ["O", 0.5063, 0.7521, 0.9554], ["O", 0.6228, 0.683, 0.9083], ["Nb", 0.9553, 0.7215, 0.5218], ["O", 0.0241, 0.48, 0.4325], ["O", 0.0946, 0.0992, 0.4064], ["O", 0.3282, 0.307, 0.5089], ["O", 0.0284, 0.8085, 0.964], ["Nb", 0.4359, 0.0399, 0.8526], ["O", 0.8014, 0.9068, 0.8181], ["Nb", 0.8233, 0.8631, 0.865], ["Hf", 0.2361, 0.5913, 0.9043], ["N", 0.5718, 0.8965, 0.6515], ["O", 0.6644, 0.5869, 0.9722], ["O", 0.3419, 0.9202, 0.8395], ["O", 0.1826, 0.4734, 0.8751], ["O", 0.6756, 0.0539, 0.763], ["N", 0.5977, 0.8761, 0.4232], ["Nb", 0.374, 0.632, 0.5977], ["O", 0.1842, 0.2847, 0.435], ["O", 0.3674, 0.7138, 0.4301], ["Nb", 0.1189, 0.4067, 0.4613], ["O", 0.3403, 0.9327, 0.401], ["O", 0.8357, 0.7036, 0.4237], ["O", 0.0257, 0.4933, 0.5786], ["Nb", 0.7339, 0.421, 0.7389], ["O", 0.8082, 0.2473, 0.8327], ["O", 0.9384, 0.9059, 0.4085], ["O", 0.7019, 0.872, 0.8913], ["Nb", 0.5899, 0.6779, 0.751], ["O", 0.5676, 0.9614, 0.8247], ["N", 0.3394, 0.1224, 0.8782], ["O", 0.7939, 0.9249, 0.4665], ["Nb", 0.1983, 0.8066, 0.9663], ["Nb", 0.6658, 0.3896, 0.5154], ["O", 0.5948, 0.127, 0.9779], ["Nb", 0.8757, 0.175, 0.8697], ["Nb", 0.5715, 0.4873, 0.8151], ["Hf", 0.7264, 0.5872, 0.8723], ["O", 0.3238, 0.8651, 0.9893], ["O", 0.905, 0.6274, 0.4839], ["O", 0.8535, 0.6037, 0.9077], ["O", 0.9793, 0.8236, 0.4791], ["Hf", 0.4126, 0.3952, 0.4674], ["O", 0.4541, 0.1633, 0.8247], ["O", 0.8804, 0.1268, 0.5142], ["N", 0.714, 0.4009, 0.5598], ["O", 0.8678, 0.6262, 0.5504], ["O", 0.5662, 0.2179, 0.915], ["O", 0.0176, 0.2037, 0.8588], ["O", 0.6973, 0.5308, 0.4989], ["O", 0.5261, 0.9984, 0.8932], ["Nb", 0.853, 0.3872, 0.8143], ["O", 0.8488, 0.0313, 0.8668], ["O", 0.9286, 0.8712, 0.5361], ["N", 0.3654, 0.0765, 0.946], ["O", 0.4075, 0.0667, 0.6255], ["O", 0.8192, 0.3472, 0.4943], ["O", 0.006, 0.0342, 0.4715], ["O", 0.4232, 0.4853, 0.5893], ["O", 0.2636, 0.4758, 0.546], ["N", 0.6386, 0.803, 0.7716], ["Nb", 0.7103, 0.5053, 0.647], ["O", 0.7489, 0.459, 0.6909], ["Nb", 0.391, 0.4098, 0.9355], ["Nb", 0.9688, 0.7866, 0.4328], ["O", 0.7074, 0.2726, 0.7237], ["Nb", 0.8893, 0.9706, 0.5001], ["O", 0.5006, 0.4122, 0.5206], ["O", 0.4327, 0.8128, 0.8931], ["Nb", 0.2871, 0.8382, 0.8766], ["O", 0.5872, 0.632, 0.413], ["O", 0.5533, 0.4389, 0.9302], ["O", 0.4153, 0.3117, 0.9701], ["O", 0.4986, 0.2727, 0.5755], ["O", 0.5347, 0.0994, 0.6958], ["O", 0.8053, 0.293, 0.6212], ["O", 0.2292, 0.2996, 0.8367], ["O", 0.8088, 0.7183, 0.853], ["O", 0.1694, 0.6785, 0.993], ["N", 0.7467, 0.4834, 0.8291], ["Nb", 0.961, 0.5206, 0.9261], ["Nb", 0.9494, 0.2718, 0.5165], ["O", 0.0859, 0.6056, 0.9262], ["O", 0.3973, 0.5652, 0.9122], ["O", 0.9855, 0.4081, 0.8338], ["O", 0.8013, 0.2233, 0.9087], ["Hf", 0.4105, 0.132, 0.5795], ["Nb", 0.5126, 0.0846, 0.9357], ["O", 0.2973, 0.2587, 0.5697], ["Nb", 0.6715, 0.9331, 0.7938], ["Nb", 0.6836, 0.3225, 0.9222], ["Nb", 0.5379, 0.0457, 0.6504], ["O", 0.168, 0.2538, 0.9031], ["O", 0.5266, 0.0524, 0.5541], ["O", 0.5192, 0.723, 0.7101], ["O", 0.8601, 0.4016, 0.765], ["Nb", 0.238, 0.184, 0.5226], ["O", 0.1553, 0.9574, 0.9553], ["O", 0.0594, 0.4057, 0.5052], ["N", 0.0931, 0.6766, 0.5316], ["Nb", 0.091, 0.1424, 0.45], ["Nb", 0.8582, 0.336, 0.4411], ["O", 0.5026, 0.8138, 0.4832]]}, "structure_after_r2scan": {"lattice_angstrom": [[12.219, 0.0, 0.0], [0.0, 12.219, 0.0], [0.0, 0.0, 39.76]], "sites_fractional": [["In", 0.0148, 0.9936, 0.3723], ["In", 0.2896, 0.2727, 0.3911], ["In", 0.9887, 0.475, 0.3813], ["In", 0.2662, 0.7773, 0.3948], ["In", 0.5061, 0.9682, 0.39], ["In", 0.7263, 0.2115, 0.3813], ["In", 0.495, 0.4963, 0.3831], ["In", 0.7079, 0.7374, 0.3897], ["As", 0.1412, 0.3701, 0.348], ["As", 0.3855, 0.1237, 0.3515], ["As", 0.1429, 0.8604, 0.3425], ["As", 0.3647, 0.6286, 0.3492], ["As", 0.6277, 0.3703, 0.3474], ["As", 0.8723, 0.1189, 0.343], ["As", 0.6245, 0.8688, 0.3426], ["As", 0.8663, 0.6233, 0.3494], ["In", 0.0052, 0.254, 0.3083], ["In", 0.2575, 0.0082, 0.3094], ["In", 0.9963, 0.7447, 0.3087], ["In", 0.252, 0.503, 0.3079], ["In", 0.4956, 0.248, 0.309], ["In", 0.7468, 0.9944, 0.3054], ["In", 0.4923, 0.7428, 0.3078], ["In", 0.7515, 0.4991, 0.3081], ["As", 0.125, 0.125, 0.2689], ["As", 0.375, 0.375, 0.2689], ["As", 0.125, 0.625, 0.2689], ["As", 0.375, 0.875, 0.2689], ["As", 0.625, 0.125, 0.2689], ["As", 0.875, 0.375, 0.2689], ["As", 0.625, 0.625, 0.2689], ["As", 0.875, 0.875, 0.2689], ["In", 0.0, 0.0, 0.2305], ["In", 0.25, 0.25, 0.2305], ["In", 0.0, 0.5, 0.2305], ["In", 0.25, 0.75, 0.2305], ["In", 0.5, 0.0, 0.2305], ["In", 0.75, 0.25, 0.2305], ["In", 0.5, 0.5, 0.2305], ["In", 0.75, 0.75, 0.2305], ["As", 0.125, 0.375, 0.1921], ["As", 0.375, 0.125, 0.1921], ["As", 0.125, 0.875, 0.1921], ["As", 0.375, 0.625, 0.1921], ["As", 0.625, 0.375, 0.1921], ["As", 0.875, 0.125, 0.1921], ["As", 0.625, 0.875, 0.1921], ["As", 0.875, 0.625, 0.1921], ["In", 0.0, 0.25, 0.1537], ["In", 0.25, 0.0, 0.1537], ["In", 0.0, 0.75, 0.1537], ["In", 0.25, 0.5, 0.1537], ["In", 0.5, 0.25, 0.1537], ["In", 0.75, 0.0, 0.1537], ["In", 0.5, 0.75, 0.1537], ["In", 0.75, 0.5, 0.1537], ["As", 0.125, 0.125, 0.1152], ["As", 0.375, 0.375, 0.1152], ["As", 0.125, 0.625, 0.1152], ["As", 0.375, 0.875, 0.1152], ["As", 0.625, 0.125, 0.1152], ["As", 0.875, 0.375, 0.1152], ["As", 0.625, 0.625, 0.1152], ["As", 0.875, 0.875, 0.1152], ["In", 0.9902, 0.0088, 0.0755], ["In", 0.2495, 0.2521, 0.0762], ["In", 0.9998, 0.4991, 0.0762], ["In", 0.2422, 0.7605, 0.0768], ["In", 0.4994, 0.9995, 0.0768], ["In", 0.7532, 0.2483, 0.0769], ["In", 0.4948, 0.5078, 0.0771], ["In", 0.7498, 0.747, 0.0756], ["As", 0.1345, 0.3848, 0.0352], ["As", 0.3795, 0.13, 0.039], ["As", 0.1254, 0.8968, 0.0385], ["As", 0.3754, 0.6408, 0.0403], ["As", 0.6247, 0.3753, 0.0419], ["As", 0.8722, 0.1376, 0.0308], ["As", 0.6261, 0.8809, 0.0352], ["As", 0.8587, 0.6041, 0.0364], ["In", 0.029, 0.25, 0.9944], ["In", 0.2535, 0.0465, 0.9923], ["In", 0.004, 0.7358, 0.0146], ["In", 0.2583, 0.5206, 0.9975], ["In", 0.524, 0.2441, 0.0006], ["In", 0.7255, 0.0209, 0.994], ["In", 0.466, 0.7936, 0.9996], ["In", 0.7587, 0.443, 0.9947], ["O", 0.6798, 0.6976, 0.4663], ["O", 0.918, 0.8388, 0.8987], ["Nb", 0.5359, 0.802, 0.9129], ["Nb", 0.59, 0.1805, 0.4533], ["O", 0.1021, 0.7338, 0.4178], ["O", 0.613, 0.0293, 0.4751], ["O", 0.6812, 0.3092, 0.966], ["O", 0.7413, 0.9326, 0.5194], ["O", 0.4215, 0.507, 0.975], ["O", 0.2714, 0.4521, 0.4636], ["Nb", 0.6273, 0.089, 0.7169], ["O", 0.3186, 0.0432, 0.5428], ["Nb", 0.5316, 0.5608, 0.9457], ["O", 0.6962, 0.0317, 0.6821], ["Nb", 0.7833, 0.5865, 0.4639], ["O", 0.9665, 0.3528, 0.8976], ["Nb", 0.6867, 0.2427, 0.6011], ["Nb", 0.643, 0.8727, 0.4671], ["O", 0.7307, 0.1385, 0.5645], ["O", 0.4824, 0.5364, 0.4664], ["O", 0.9061, 0.3267, 0.3958], ["O", 0.6209, 0.3688, 0.6262], ["O", 0.5964, 0.3371, 0.4576], ["O", 0.5633, 0.5597, 0.8481], ["O", 0.1398, 0.1549, 0.9683], ["O", 0.2315, 0.0938, 0.4775], ["N", 0.8341, 0.4916, 0.6155], ["O", 0.9975, 0.0588, 0.9135], ["Nb", 0.8706, 0.4595, 0.5727], ["O", 0.2302, 0.4474, 0.9484], ["O", 0.1001, 0.1829, 0.5261], ["Nb", 0.3594, 0.2507, 0.8479], ["O", 0.6891, 0.5422, 0.7408], ["O", 0.7674, 0.2123, 0.4347], ["O", 0.2288, 0.7342, 0.9261], ["N", 0.6438, 0.6079, 0.65], ["Nb", 0.9641, 0.9224, 0.9357], ["Nb", 0.5023, 0.6751, 0.4498], ["O", 0.4162, 0.669, 0.5595], ["O", 0.6146, 0.114, 0.6213], ["O", 0.4123, 0.661, 0.6331], ["O", 0.4081, 0.3815, 0.4132], ["O", 0.4439, 0.1988, 0.455], ["O", 0.8412, 0.9587, 0.9591], ["Nb", 0.1444, 0.5153, 0.5506], ["O", 0.7982, 0.461, 0.4368], ["O", 0.3564, 0.3071, 0.8933], ["Nb", 0.095, 0.3149, 0.8643], ["O", 0.4941, 0.557, 0.7794], ["O", 0.9098, 0.4048, 0.9701], ["O", 0.6103, 0.37, 0.7713], ["O", 0.5405, 0.9062, 0.9496], ["N", 0.006, 0.2571, 0.4648], ["O", 0.2128, 0.587, 0.5895], ["N", 0.4572, 0.3572, 0.83], ["O", 0.5975, 0.1206, 0.4077], ["Nb", 0.6705, 0.0665, 0.529], ["O", 0.1933, 0.6812, 0.8649], ["O", 0.9219, 0.3024, 0.554], ["O", 0.649, 0.205, 0.5037], ["Hf", 0.1855, 0.0796, 0.9155], ["O", 0.704, 0.3926, 0.8925], ["Nb", 0.5323, 0.7064, 0.6596], ["Nb", 0.4085, 0.3508, 0.554], ["O", 0.1689, 0.9241, 0.8908], ["O", 0.4798, 0.7151, 0.9529], ["O", 0.6014, 0.6518, 0.9072], ["Nb", 0.9654, 0.6997, 0.5236], ["O", 0.0388, 0.4682, 0.4336], ["O", 0.1003, 0.0855, 0.4082], ["O", 0.3366, 0.2802, 0.5057], ["O", 0.0114, 0.7956, 0.964], ["Nb", 0.411, 0.009, 0.8507], ["O", 0.7683, 0.8735, 0.8194], ["Nb", 0.798, 0.8351, 0.8659], ["Hf", 0.2088, 0.5675, 0.9048], ["N", 0.5631, 0.8586, 0.6502], ["O", 0.6557, 0.5545, 0.9706], ["O", 0.3112, 0.8917, 0.8379], ["O", 0.1602, 0.45, 0.8742], ["O", 0.6516, 0.0077, 0.757], ["N", 0.6126, 0.8565, 0.4226], ["Nb", 0.3673, 0.5907, 0.5917], ["O", 0.1941, 0.2682, 0.4364], ["O", 0.3721, 0.6999, 0.4302], ["Nb", 0.1331, 0.3968, 0.4628], ["O", 0.3503, 0.9198, 0.3983], ["O", 0.8459, 0.6854, 0.4235], ["O", 0.0337, 0.4569, 0.5764], ["Nb", 0.7161, 0.3789, 0.7385], ["O", 0.8034, 0.2223, 0.841], ["O", 0.9402, 0.8948, 0.4081], ["O", 0.6753, 0.8479, 0.8917], ["Nb", 0.5734, 0.6382, 0.7478], ["O", 0.5345, 0.922, 0.82], ["N", 0.3132, 0.0906, 0.8757], ["O", 0.8133, 0.8819, 0.4639], ["Nb", 0.1838, 0.7991, 0.9652], ["Nb", 0.6749, 0.3675, 0.5148], ["O", 0.5811, 0.099, 0.9738], ["Nb", 0.8833, 0.1376, 0.8765], ["Nb", 0.558, 0.4572, 0.8133], ["Hf", 0.7077, 0.5497, 0.872], ["O", 0.3108, 0.8599, 0.9851], ["O", 0.9164, 0.6163, 0.4837], ["O", 0.8282, 0.5508, 0.9112], ["O", 0.9982, 0.8097, 0.481], ["Hf", 0.4261, 0.3748, 0.4657], ["O", 0.4398, 0.133, 0.8243], ["O", 0.8687, 0.0975, 0.5142], ["N", 0.7254, 0.3732, 0.5584], ["O", 0.8756, 0.6007, 0.55], ["O", 0.545, 0.1851, 0.9104], ["O", 0.0109, 0.1735, 0.8545], ["O", 0.7135, 0.5087, 0.4993], ["O", 0.5009, 0.9691, 0.8917], ["Nb", 0.8375, 0.3482, 0.8159], ["O", 0.8373, 0.0034, 0.8655], ["O", 0.935, 0.8517, 0.5372], ["N", 0.339, 0.06, 0.9443], ["O", 0.416, 0.0291, 0.622], ["O", 0.8302, 0.3248, 0.4934], ["O", 0.0098, 0.0241, 0.4728], ["O", 0.4381, 0.4474, 0.5895], ["O", 0.2871, 0.4527, 0.5441], ["N", 0.6221, 0.7629, 0.7694], ["Nb", 0.7144, 0.4693, 0.6467], ["O", 0.7447, 0.4184, 0.6907], ["Nb", 0.3696, 0.3861, 0.9331], ["Nb", 0.97, 0.7779, 0.4342], ["O", 0.6703, 0.2352, 0.7216], ["Nb", 0.8979, 0.9392, 0.4992], ["O", 0.5106, 0.3872, 0.5178], ["O", 0.4055, 0.7827, 0.8901], ["Nb", 0.2561, 0.8125, 0.875], ["O", 0.5875, 0.6215, 0.4089], ["O", 0.5317, 0.4151, 0.9259], ["O", 0.4047, 0.2861, 0.9665], ["O", 0.5151, 0.2424, 0.572], ["O", 0.4932, 0.0663, 0.6943], ["O", 0.8091, 0.2514, 0.6221], ["O", 0.2174, 0.2776, 0.8332], ["O", 0.792, 0.6874, 0.8578], ["O", 0.1586, 0.6706, 0.9919], ["N", 0.7322, 0.4535, 0.8276], ["Nb", 0.9409, 0.4686, 0.9265], ["Nb", 0.948, 0.2317, 0.5156], ["O", 0.058, 0.5629, 0.9278], ["O", 0.3687, 0.5389, 0.9108], ["O", 0.9759, 0.3791, 0.8306], ["O", 0.786, 0.1892, 0.9125], ["Hf", 0.4285, 0.1012, 0.5777], ["Nb", 0.4863, 0.0558, 0.9339], ["O", 0.3117, 0.2298, 0.5674], ["Nb", 0.645, 0.8957, 0.7916], ["Nb", 0.6631, 0.282, 0.9203], ["Nb", 0.5416, 0.0089, 0.6501], ["O", 0.1498, 0.2321, 0.8998], ["O", 0.5413, 0.0263, 0.5491], ["O", 0.5033, 0.682, 0.7068], ["O", 0.8364, 0.3472, 0.7659], ["Nb", 0.2523, 0.1583, 0.521], ["O", 0.1298, 0.947, 0.9524], ["O", 0.0929, 0.4211, 0.5082], ["N", 0.1033, 0.6532, 0.5307], ["Nb", 0.1041, 0.127, 0.4518], ["Nb", 0.8724, 0.3205, 0.4415], ["O", 0.515, 0.7959, 0.482]]}, "definitions": "The barrier for holes is the channel's valence edge less the insulator's, and that for electrons is the insulator's conduction edge less the channel's. By our own rule, the glass's valence edge passes over one filled level for every 20 anions, which in oxides usually puts it 0.2 to 0.7 eV under the highest, and with nitrogen can put it further. Its conduction edge passes over up to as many empty levels that are spread over fewer than ten atoms.", "run_times": ["r²SCAN and HSE06 on the channel's crystal in our DFT code (8 atoms): 52 s on 16 vCPUs (AMD EPYC).", "melt, quench and vibrations of the glass with PET-MAD, 6 runs (100 atoms): 1,738 to 2,160 s each on 4 vCPUs (AMD EPYC).", "r²SCAN relaxation of the glass in our DFT code, 6 runs (100 atoms): 207 to 495 s each on 16 vCPUs (AMD EPYC, Intel Xeon).", "levels of the glass in our DFT code, once with HSE06 and twice with dielectric-dependent PBE0, 6 runs (100 atoms): 319 to 639 s each on 16 vCPUs (AMD EPYC, Intel Xeon).", "melt and quench of the insulator on the channel with PET-MAD, 10 runs (256 atoms): 662 to 1,524 s each on 16 vCPUs (AMD EPYC, Intel Xeon).", "r²SCAN relaxation of the stack in our DFT code, 10 runs (256 atoms): 535 to 1,210 s each on 16 vCPUs (AMD EPYC, Intel Xeon)."]}